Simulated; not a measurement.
{"formula": "NiAu2(NH3)2(CN)4", "space_group": "C2/c", "property": "phonon spectrum", "method": {"name": "harmonic phonons by finite displacements in r²SCAN+rVV10", "program": "The DFT code for the forces and phonopy 4.13 for the interpolation, with our own scripts for the force constants and sums", "known_error": "In our tests of r²SCAN on magnetic insulators, mostly with a U, the highest optical frequency at Γ, without any longitudinal shift, was typically 1% from the measured one and at worst 35% (17 crystals), and the entropy, which lacks the spins' part, up to 22% too low (4)."}, "notes": ["The force constants are from frozen waves at 6 distinct wavevectors, on a superlattice that is at least 12 Å across.", "The LO–TO splitting is from Born charges and ε∞ found by perturbation theory with PBEsol+U, on the crystal as relaxed in PBEsol+U, with a U of 6.2 eV on Ni, so the longitudinal modes and the highest frequency are less sure than the rest.", "The sums over the modes are given whether or not the crystal survives to each temperature, and leave out anharmonicity, thermal expansion and the spins' part.", "An instability between the calculated wavevectors could be missed, as could a weak one to a uniform strain.", "The Debye temperature is that of a Debye spectrum with the same mean frequency, and can lie far from the usual one, which rests on the sound waves.", "The dispersion's lines are in the reciprocal axes of the conventional cell, and run from Γ up to the wave that doubles the primitive cell. A point with * is interpolated, which is least sure for the lowest branches, and can make a real mode imaginary. At ζ = 0 the longitudinal modes have their shift for that direction. Only the lowest and the highest modes are listed, and … stands for the rest.", "Wavevectors q are in the reciprocal axes of the conventional cell.", "The values leave out spin–orbit coupling.", "The remaining notes are on the crystal's structure and ground state.", "Without a U, the gap in r²SCAN+rVV10 of a compound with moments on an open d shell can be several times too narrow.", "With spin–orbit coupling a gap in r²SCAN+rVV10 is usually too narrow, so it needn't be nearer the real one than the gap without.", "r²SCAN+rVV10 can choose the wrong magnetic order, or give one to a crystal that really has none."], "caution": "Some of these results are doubtful; see the notes after them.", "structure": {"cell": {"a": 17.546, "b": 10.155, "c": 6.017, "beta": 109.64}, "sites": [["Ni", "4c", 0.25, 0.25, 0], ["Au", "4a", 0, 0, 0], ["Au", "4e", 0, 0.289, 0.25], ["C", "8f", 0.0995, 0.2934, 0.5281], ["C", "8f", 0.1085, 0.0756, 0.0521], ["N", "8f", 0.1587, 0.2931, 0.6901], ["N", "8f", 0.1706, 0.1228, 0.0714], ["N", "8f", 0.2081, 0.3931, 0.1793], ["H", "8f", 0.1519, 0.4256, 0.0838], ["H", "8f", 0.2038, 0.353, 0.3294], ["H", "8f", 0.2447, 0.4733, 0.2281]], "relaxed_in": "r²SCAN+rVV10", "starting_structure": "a measured one from the Crystallography Open Database"}, "values": {"has_imaginary_modes": null, "highest_frequency_cm-1": 3559, "optical_frequencies_at_gamma_cm-1": [33, 35, 37, 37, 42, 51, 52, 58, 78, 82, 89, 93, 95, 96, 112, 116, 124, 131, 132, 135, 140, 146, 150, 155, 166, 177, 187, 198, 203, 204, 205, 206, 208, 211, 222, 228, 229, 230, 239, 244, 256, 257, 260, 329, 334, 339, 340, 352, 353, 354, 354, 369, 373, 396, 397, 419, 434, 438, 440, 443, 446, 448, 450, 470, 473, 475, 480, 499, 514, 514, 527, 591, 593, 603, 612, 613, 616, 625, 636, 1213, 1218, 1234, 1239, 1633, 1634, 1639, 1642, 1643, 1644, 1663, 1665, 2199, 2202, 2202, 2203, 2219, 2220, 2223, 2228, 3426, 3427, 3428, 3428, 3531, 3532, 3532, 3534, 3558, 3558, 3559, 3559], "frequencies_at_zone_boundary_cm-1": {"q = (1/2, 1/2, 0)": [17, 24, 31, 31, 35, 39, 43, 51, 57, 60, 62, 66, 80, 84, 88, 97, 103, 114, 121, 121, 130, 134, 138, 142, 148, 151, 160, 166, 173, 183, 192, 198, 200, 204, 205, 211, 217, 219, 226, 230, 237, 239, 240, 246, 258, 263, 334, 343, 344, 346, 347, 353, 356, 356, 363, 373, 397, 398, 418, 431, 436, 441, 442, 446, 447, 450, 464, 472, 477, 483, 503, 515, 516, 524, 592, 592, 607, 607, 615, 615, 631, 637, 1215, 1216, 1237, 1240, 1634, 1634, 1639, 1639, 1642, 1648, 1664, 1664, 2199, 2200, 2204, 2206, 2218, 2221, 2224, 2227, 3427, 3427, 3428, 3428, 3532, 3532, 3533, 3534, 3558, 3559, 3559, 3559], "q = (1, 0, 0)": [20, 24, 29, 31, 34, 37, 42, 50, 50, 58, 66, 70, 83, 95, 96, 102, 104, 104, 116, 135, 136, 140, 142, 145, 147, 155, 157, 165, 169, 173, 196, 200, 201, 201, 205, 206, 215, 218, 223, 226, 230, 242, 244, 246, 250, 261, 339, 342, 345, 350, 351, 353, 358, 358, 362, 369, 397, 398, 416, 429, 435, 441, 443, 446, 447, 450, 461, 469, 474, 488, 511, 514, 517, 519, 591, 593, 603, 613, 613, 618, 632, 636, 1214, 1218, 1233, 1241, 1633, 1634, 1640, 1641, 1642, 1645, 1663, 1665, 2199, 2199, 2202, 2212, 2219, 2223, 2223, 2226, 3426, 3427, 3428, 3428, 3532, 3533, 3534, 3534, 3559, 3559, 3559, 3559], "q = (1, 0, 1/2)": [26, 26, 36, 36, 44, 44, 58, 58, 66, 66, 71, 71, 81, 81, 87, 87, 107, 107, 125, 125, 137, 137, 146, 146, 155, 155, 164, 164, 170, 170, 181, 181, 197, 197, 208, 208, 219, 219, 228, 228, 236, 236, 244, 244, 262, 262, 339, 339, 344, 344, 356, 356, 357, 357, 366, 366, 398, 398, 432, 432, 438, 438, 443, 443, 448, 448, 464, 464, 484, 484, 512, 512, 518, 518, 586, 586, 607, 607, 616, 616, 632, 632, 1228, 1228, 1229, 1229, 1639, 1639, 1641, 1641, 1650, 1650, 1655, 1655, 2200, 2200, 2203, 2203, 2220, 2220, 2224, 2224, 3426, 3426, 3428, 3428, 3532, 3532, 3532, 3532, 3559, 3559, 3559, 3559], "q = (1/2, 1/2, 1/2)": [26, 29, 32, 32, 37, 44, 46, 49, 64, 67, 68, 70, 74, 77, 82, 96, 107, 109, 115, 125, 134, 142, 142, 147, 153, 157, 161, 166, 172, 175, 181, 193, 194, 197, 204, 206, 215, 221, 230, 230, 234, 244, 244, 252, 257, 265, 333, 336, 337, 349, 351, 353, 356, 358, 365, 370, 398, 398, 431, 434, 437, 441, 443, 445, 446, 448, 464, 473, 479, 480, 508, 510, 517, 524, 586, 586, 608, 608, 613, 615, 630, 632, 1228, 1228, 1228, 1229, 1637, 1640, 1641, 1643, 1650, 1651, 1654, 1656, 2200, 2200, 2203, 2203, 2220, 2220, 2224, 2224, 3427, 3427, 3428, 3428, 3532, 3532, 3532, 3532, 3559, 3559, 3559, 3559], "q = (0, 0, 1/2)": [30, 30, 33, 33, 44, 44, 48, 48, 62, 62, 66, 66, 71, 71, 78, 78, 108, 108, 118, 118, 131, 131, 143, 143, 153, 153, 173, 173, 182, 182, 186, 186, 197, 197, 206, 206, 214, 214, 234, 234, 240, 240, 252, 252, 263, 263, 335, 335, 341, 341, 346, 346, 352, 352, 370, 370, 399, 399, 434, 434, 440, 440, 443, 443, 448, 448, 471, 471, 478, 478, 505, 505, 523, 523, 586, 586, 606, 606, 616, 616, 630, 630, 1228, 1228, 1229, 1229, 1637, 1637, 1643, 1643, 1650, 1650, 1655, 1655, 2200, 2200, 2203, 2203, 2220, 2220, 2224, 2224, 3426, 3426, 3428, 3428, 3532, 3532, 3533, 3533, 3559, 3559, 3559, 3559]}, "dispersion_cm-1": {"(ζ, 0, 0)": {"ζ = 0": [0, 0, 0, 33, 35, 37, 37, 42, 51, 52, 57, 78, 82, 89, 93, 95, 96, "…", 3534, 3558, 3559, 3559, 3559], "ζ = 1/2*": [15, 21, 32, 32, 35, 42, 47, 48, 50, 61, 64, 65, 76, 80, 87, "…", 3534, 3558, 3559, 3559, 3559], "ζ = 1": [20, 24, 29, 31, 34, 37, 42, 50, 50, 58, 66, 70, 83, 95, 96, "…", 3533, 3534, 3534, 3559, 3559, 3559, 3559]}, "(0, ζ, 0)": {"ζ = 0": [0, 0, 0, 33, 35, 37, 37, 42, 51, 52, 58, 78, 82, 89, 93, 95, 96, "…", 3532, 3534, 3534, 3559, 3559, 3559, 3559], "ζ = 1/2*": [16, 26, 27, 32, 35, 38, 45, 49, 50, 56, 64, 68, 81, 85, 94, "…", 3533, 3534, 3559, 3559, 3559, 3559], "ζ = 1": [20, 24, 29, 31, 34, 37, 42, 50, 50, 58, 66, 70, 83, 95, 96, "…", 3533, 3534, 3534, 3559, 3559, 3559, 3559]}, "(0, 0, ζ)": {"ζ = 0": [0, 0, 0, 33, 35, 37, 37, 42, 51, 52, 57, 78, 82, 89, 93, 95, 96, "…", 3534, 3558, 3559, 3559, 3559], "ζ = 1/4*": [15, 20, 34, 36, 41, 42, 45, 46, 48, 51, 57, 72, 76, 82, 84, "…", 3534, 3559, 3559, 3559, 3559], "ζ = 1/2": [30, 30, 33, 33, 44, 44, 48, 48, 62, 62, 66, 66, 71, 71, 78, 78, 108, 108, 118, 118, 131, 131, 143, 143, 153, 153, 173, 173, 182, 182, "…", 3428, 3428, 3532, 3532, 3533, 3533, 3559, 3559, 3559, 3559]}}, "density_of_states": {"bin_width_cm-1": 200, "percent_of_modes": [29, 22, 16, 5, 0, 0, 4, 0, 7, 0, 1, 6, 0, 0, 0, 0, 0, 11]}, "mean_frequency_cm-1": 886, "mean_frequency_by_element_cm-1": {"Ni": 207, "Au": 84, "C": 699, "N": 570, "H": 1706}, "debye_temperature_of_the_mean_frequency_K": 1699, "widest_gap_cm-1": 1198, "branch_groups": [{"branches": 46, "range_cm-1": [0, 270], "kinetic_energy_percent": {"N": 38, "Au": 25, "H": 14, "C": 13, "Ni": 11}}, {"branches": 10, "range_cm-1": [329, 374], "kinetic_energy_percent": {"N": 53, "C": 42}}, {"branches": 2, "range_cm-1": [396, 399], "kinetic_energy_percent": {"N": 56, "Ni": 31, "H": 12}}, {"branches": 8, "range_cm-1": [416, 450], "kinetic_energy_percent": {"C": 77, "N": 20}}, {"branches": 4, "range_cm-1": [461, 489], "kinetic_energy_percent": {"N": 48, "C": 39, "Au": 11}}, {"branches": 4, "range_cm-1": [498, 527], "kinetic_energy_percent": {"N": 56, "C": 42}}, {"branches": 2, "range_cm-1": [586, 593], "kinetic_energy_percent": {"H": 83, "N": 17}}, {"branches": 6, "range_cm-1": [603, 642], "kinetic_energy_percent": {"H": 82, "N": 16}}, {"branches": 4, "range_cm-1": [1213, 1241], "kinetic_energy_percent": {"H": 85, "N": 15}}, {"branches": 8, "range_cm-1": [1633, 1665], "kinetic_energy_percent": {"H": 95}}, {"branches": 4, "range_cm-1": [2199, 2212], "kinetic_energy_percent": {"C": 55, "N": 44}}, {"branches": 4, "range_cm-1": [2218, 2228], "kinetic_energy_percent": {"C": 57, "N": 43}}, {"branches": 4, "range_cm-1": [3426, 3429], "kinetic_energy_percent": {"H": 98}}, {"branches": 4, "range_cm-1": [3531, 3534], "kinetic_energy_percent": {"H": 92}}, {"branches": 4, "range_cm-1": [3558, 3559], "kinetic_energy_percent": {"H": 92}}], "zero_point_energy_meV_per_atom": 164.7, "vibrational_free_energy_meV_per_atom": {"50 K": 164, "100 K": 162, "200 K": 151, "298 K": 134, "600 K": 53, "1000 K": -98}, "vibrational_entropy_J_per_K_mol_atoms": {"50 K": 2.9, "100 K": 6.9, "200 K": 13.9, "298 K": 19.4, "600 K": 31.1, "1000 K": 41.1}, "isochoric_heat_capacity_J_per_K_mol_atoms": {"50 K": 4.0, "100 K": 7.7, "200 K": 12.6, "298 K": 15.0, "600 K": 18.3, "1000 K": 20.6}, "isochoric_specific_heat_at_298_K_J_per_g_K": 0.482, "mean_on_site_force_constant_N_per_m": {"Ni": 199, "Au": 203, "C": 729, "N": 723, "H": 275}, "rms_displacement_along_one_axis_at_298_K_Å": null, "rms_displacement_along_one_axis_at_0_K_Å": null, "rms_displacement_by_axis_at_298_K_Å": null}, "ground_state": {"method": "r²SCAN+rVV10", "program": "dft", "energy_above_hull_meV_per_atom": 177, "magnetic_order": "antiferromagnetic", "kind_of_order_is_decided_in_this_method": false}, "notes_on_the_results": {"notes": ["The mode of 20 cm⁻¹ at the zone-boundary point q = (1, 0, 0) is within the calculation's noise of zero, and so might be imaginary.", "The optical frequencies at Γ are without the shift of the longitudinal modes, which takes none above the highest.", "The zone's boundary is listed only where a wave doubles the cell. The softest mode there has 73% of its kinetic energy on Au and 11% on N.", "A mode at Γ or on the zone's boundary is too soft, beside the calculation's noise, to be sure of its frequency or that it's real, so the displacements are unsettled and may be far off, and the sums at 50 to 200 K are less sure than the rest.", "The forces are those of its calculated antiferromagnetic order at 0 K.", "The remaining notes are on the crystal's structure and ground state.", "Its volume ends 5% smaller than in the measured structure from which it began.", "The magnetic order is undecided, since the lowest states are too close to rank with confidence.", "The gap depends on the order: in r²SCAN+rVV10 and on the same k-points, another state, with a net moment of 2.0 μB per formula unit, has a gap that is 0.06 eV narrower."]}, "run_times": {"this_property": ["r²SCAN+rVV10 single point, 272 runs (spin-polarised): from 27 s (38 atoms, 64 k-points) to 4.6 min (76 atoms, 32 k-points) on 16 vCPUs, summing to 6.5 h.", "PBEsol+U single point, 2 runs (38 atoms, spin-polarised): 19 s (72 k-points) and 24 s (24 k-points) on 16 vCPUs.", "PBEsol+U relaxation (38 atoms, 24 k-points, spin-polarised, 8 steps): 16 s on 16 vCPUs (AMD EPYC).", "PBEsol+U single point with band energies, 2 runs (38 atoms, 72 k-points, spin-polarised): 20 s (bands at 22 k-points) and 29 s (bands at 55 k-points) on 16 vCPUs (AMD EPYC).", "PBEsol+U DFPT permittivity and Born charges with their ground state (38 atoms, 36 k-points, 80-point k-mesh for the density and further k-points of its own for the field's response, spin-polarised): 7.7 min on 16 vCPUs (AMD EPYC).", "phonopy, phonon spectrum and thermal properties from given force constants (38 atoms): 10 s on 4 vCPUs (AMD EPYC).", "phonopy, phonon density of states from given force constants (38 atoms): 4 s on 4 vCPUs (AMD EPYC).", "phonopy, phonon dispersion from given force constants (38 atoms): 2 s on 4 vCPUs (AMD EPYC).", "Together these used 107 vCPU-hours."]}}